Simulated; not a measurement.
{"step": "cyclo[C(CH(CH3)2)CH(O)CHC(CH2)CHCH]* + O* → cyclo[C(C(CH3)2)CH(O)CHC(CH2)CHCH]* + OH*", "face": "Ru(0001)", "about": "Part of a network of reactions for the thermal atomic layer deposition of Ru on itself. The slab was cut from the crystal at rev-vdW-DF2's lattice (a = 2.711, c = 4.276 Å), and is 6.4 Å thick, with its lowest 50% of atoms held. In rev-vdW-DF2's tests of this slab with Cl, CO and an adatom, a finer k-mesh than the energies' moved an energy of adsorption by up to 0.01 eV (0.5%), a wider cell (where the site was the same) by 0.01 eV (0.6%), and more held layers by 0.07 eV (3.3%), where the percentages are of those energies' mean size.", "method": "Plane-wave PAW DFT in our DFT code. rev-vdW-DF2 made the structures and vibrations, from starts that learned potentials proposed, and r²SCAN+rVV10, optB88-vdW and RPBE are single points on those structures. optB88-vdW is close kin to rev-vdW-DF2, so their agreement shows little, and RPBE has no dispersion, so it binds large fragments too weakly. A star marks what is adsorbed. Each fragment is alone in its cell on a clean face, where a film that grows is crowded and rough. Energies are electronic, with no zero-point energy unless they say so. The slab is Ru100, with its lowest 50 atoms held, in a cell of 1.59 nm² by 25 Å, with a dipole correction. Its k-mesh is 2×2 shifted for structures and 3×3 shifted for energies, which are extrapolated from a Gaussian smearing of 0.2 eV. Each energy had a search for lower electronic states. rev-vdW-DF2's also tested for a magnet, and the other methods have spin only where it found one. Wavenumbers are with the slab held still, so by the reduced mass the stretch of a bond to one of its atoms is too low, by up to about half where that atom is much the lighter. Reactants and products are each at their lowest found, and apart, from runs that aren't among those timed here. Atoms count as bonded within 1.22 times the sum of their covalent radii plus 0.1 Å, and hollows of different stacking aren't told apart.", "search": "The learned potential PET-MAD began 18 scans and 40 guesses with the bonds half made, and refined the lowest, which it also tried at 24 other places. Another learned potential climbed from 32 copies of the lowest tops. DFT tried 3 of the lowest paths, and a lower one may exist. Moves between sites and conformers are taken to be faster than the step. One calculator jumped between all these structures, which is the likely cause of any warning on its trajectory's energy.", "known_errors": ["Against 15 barriers of small molecules on Ru, Rh, Ir and NiAl, derived from measurements (three are those of functionals that match molecular beams, one of them RPBE), the mean absolute error was 0.41 eV (46% of the mean size) in rev-vdW-DF2, 0.50 (55%) in r²SCAN+rVV10, 0.35 (39%) in optB88-vdW and 0.16 (18%) in RPBE. On average rev-vdW-DF2 put the 7 from the gas 0.56 eV (77%) too low, the 5 splittings on the surface 0.29 eV (31%) too low and the 3 recombinations 0.28 eV (22%) too high. In rev-vdW-DF2, 29 differences between them of over 0.2 eV (0.87 on average) were 58% off, and 86% had the right sign. So rev-vdW-DF2 missed our pass mark (0.2 eV and 25%, with differences under 50% off and 85% right in sign). RPBE met it. Trends between faces are barely tested. No measured case had a halogen, a precursor or a large ligand, or was on Mo or a silicide.", "A random 162 steps were searched again on PET-MAD alone, about three times as hard and from another seed. In rev-vdW-DF2 its top was over 0.1 eV lower (about 14% of a typical barrier) in 24, and that much higher in 11. Only 10 of the lower ones were converged saddles that lead to the products, and those were at most 0.5 eV lower.", "As a test of the program alone, VASP made r²SCAN+rVV10 single points on the same structures for 1099 steps of smaller fragments without spin. Its barriers differed from our DFT code's by a mean 0.004 eV (0.6% of their mean size), and by at most 0.03."], "outcome": "The top is a saddle that was converged on DFT's forces, with a negative curvature along its mode. DFT relaxations from its two sides gave the structures before and after it. Those could stop at 0.05 eV/Å, so either may be a shelf and no true minimum.", "top_above_the_reactants_eV": {"rev-vdW-DF2": 1.66, "r²SCAN+rVV10": 1.83, "optB88-vdW": 1.65, "RPBE": 1.57, "range": "0.26 eV, 15% of their mean size (0.18 eV without RPBE)"}, "reaction_energy_eV": {"rev-vdW-DF2": 0.69, "r²SCAN+rVV10": 0.71, "optB88-vdW": 0.76, "RPBE": 0.96, "range": "0.27 eV, 35% of their mean size (0.07 eV without RPBE)", "signs": "agree"}, "rates": {"about": "By transition-state theory, at kT/h over the highest in free energy of the top and the two sides, with no tunnelling, diffusion or count of equivalent paths. Where two fragments meet, a constant is per site, and is to be multiplied by both coverages. The adsorbate's atoms vibrate harmonically on a rigid slab, with imaginary modes and those under 50 cm⁻¹ raised to that, which understates the entropy of what is loosely bound.", "°C": [200, 300, 400], "forward": {"rev-vdW-DF2_zero_point_change_to_the_top_eV": -0.13, "rev-vdW-DF2_prefactor_over_the_top_at_300_°C_per_s": "1.1e+13", "log10_rate_constant_per_s": {"rev-vdW-DF2": [-3.3, -0.4, 1.7], "r²SCAN+rVV10": [-5.1, -1.9, 0.4], "optB88-vdW": [-3.2, -0.3, 1.7], "RPBE": [-2.3, 0.4, 2.3], "range": [2.8, 2.3, 1.9], "range_without_RPBE": [1.9, 1.6, 1.3]}}, "backward": {"rev-vdW-DF2_zero_point_change_to_the_top_eV": -0.08, "rev-vdW-DF2_prefactor_over_the_top_at_300_°C_per_s": "1.4e+13", "log10_rate_constant_per_s": {"rev-vdW-DF2": [3.6, 5.3, 6.5], "r²SCAN+rVV10": [2.1, 4.0, 5.4], "optB88-vdW": [4.5, 6.0, 7.1], "RPBE": [7.6, 8.6, 9.3], "range": [5.5, 4.6, 3.9], "range_without_RPBE": [2.4, 2.0, 1.7]}}}, "in_rev-vdW-DF2": {"apart": {"cyclo[C(CH(CH3)2)CH(O)CHC(CH2)CHCH]*": "C to 1 Ru (×5); O to 1 Ru", "O*": "O to 3 Ru", "cyclo[C(C(CH3)2)CH(O)CHC(CH2)CHCH]*": "C to 1 Ru (×6); H to 1 Ru; O to 1 Ru", "OH*": "O to 3 Ru"}, "along_the_path": {"before": {"eV_against_the_top_on_the_structures_mesh": -1.22, "parting_C10–H11_Å": 1.1, "forming_H11–O25_Å": 2.24, "bonded": "C to 1 Ru (×5); O to 1 Ru; O to 3 Ru"}, "top": {"eV_against_the_top_on_the_structures_mesh": 0.0, "parting_C10–H11_Å": 1.49, "forming_H11–O25_Å": 1.1, "bonded": "C to 1 Ru (×5); O to 1 Ru; O to 3 Ru"}, "after": {"eV_against_the_top_on_the_structures_mesh": -0.45, "parting_C10–H11_Å": 3.65, "forming_H11–O25_Å": 0.98, "bonded": "C to 1 Ru (×4); C to 2 Ru; O to 1 Ru; O to 2 Ru"}}, "at_the_top": {"bonds_to_the_slab_Å": {"C1–Ru(s)": [2.18], "C5–Ru(s)": [2.14], "C7–Ru(s)": [2.37], "C9–Ru(s)": [2.44], "O22–Ru(s)": [1.97], "C23–Ru(s)": [2.14], "O25–Ru(s)": [2.08, 2.09, 2.22]}, "own_bonds_Å": {"C1–C4": 1.45, "C4–C5": 1.45, "C5–C7": 1.46, "C7–C9": 1.45, "C9–C10": 1.44, "C10–C12": 1.52, "C10–C16": 1.51, "C9–C20": 1.54, "C20–O22": 1.42, "C4–C23": 1.45, "C20–C23": 1.53}, "bader_charge_e": -1.48, "bader_charges_e": {"C1": -0.15, "C4": -0.06, "C5": -0.12, "C7": -0.14, "C9": -0.08, "C10": -0.1, "C12": 0.01, "C16": 0.02, "C20": 0.53, "O22": -0.95, "C23": -0.15, "O25": -0.98}, "work_function_eV": {"clean": 5.29, "with_it": 4.49}, "d_band_centre_of_the_bonded_atoms_when_clean_eV": -1.46, "largest_move_of_a_slab_atom_Å": 0.1, "wavenumbers_cm-1": "754i 70 97 115 129 143 187 189 225 245 288 296 307 342 349 354 393 429 433 452 462 483 494 547 589 612 658 673 736 759 770 848 871 879 909 925 937 944 962 974 1005 1020 1026 1042 1093 1157 1168 1226 1249 1250 1267 1271 1325 1346 1361 1362 1383 1418 1419 1433 1435 1449 1494 2815 2884 2889 2930 2961 2975 2977 2979 3012 3024 3027 3049", "structure_Å": "C1 0.00 0.00 2.20; H2 -0.86 -0.53 2.62; H3 0.11 1.01 2.61; C4 1.23 -0.77 2.13; C5 2.51 -0.08 2.11; H6 2.56 0.90 2.59; C7 3.74 -0.88 2.10; H8 4.64 -0.29 2.34; C9 3.77 -2.27 2.51; C10 4.89 -2.77 3.26; H11 5.83 -3.36 2.27; C12 5.94 -1.79 3.76; H13 5.50 -1.08 4.48; H14 6.75 -2.33 4.26; H15 6.40 -1.20 2.95; C16 4.72 -4.03 4.08; H17 4.19 -3.80 5.03; H18 4.14 -4.79 3.55; H19 5.70 -4.45 4.36; C20 2.43 -3.02 2.63; H21 2.27 -3.21 3.72; O22 2.45 -4.30 2.03; C23 1.23 -2.22 2.13; H24 0.29 -2.66 2.48; O25 6.50 -3.65 1.44; Ru(s) -0.18 0.20 0.04; Ru(s) 2.55 0.22 -0.01; Ru(s) 3.93 -2.10 0.08; Ru(s) 2.57 -4.47 0.06; Ru(s) 1.18 -2.16 -0.01; Ru(s) 5.28 -4.51 -0.01; Ru(s) 8.00 -4.50 0.04; Ru(s) 6.65 -2.13 0.02"}}, "notes": ["Whatever has over nine atoms other than H is in a wider cell than the rest. Each energy is taken against its own cell's clean slab."], "run_times": ["a search for a fragment's poses with the learned potential PET-MAD (124 atoms): 1,268 s on 16 vCPUs (AMD EPYC).", "a search for a step's saddles with the learned potential PET-MAD (125 atoms): 3,197 s on 16 vCPUs (AMD EPYC).", "rev-vdW-DF2 search for a saddle and its ends in our DFT code, with the learned potential PET-MAD choosing the steps, 2 runs (125 atoms): 1,159 to 2,167 s each on 16 vCPUs (AMD EPYC).", "rev-vdW-DF2 relaxation of a slab in our DFT code (100 atoms): 82 s on 16 vCPUs (AMD EPYC).", "rev-vdW-DF2 single point on a slab in our DFT code, with a search for lower electronic states, 2 runs (100 atoms): 47 to 779 s each on 16 vCPUs (AMD EPYC).", "r²SCAN+rVV10 single point on a slab in our DFT code, with a search for lower electronic states, 2 runs (100 to 125 atoms): 266 to 569 s each on 16 vCPUs (AMD EPYC).", "optB88-vdW single point on a slab in our DFT code, with a search for lower electronic states, 2 runs (100 to 125 atoms): 78 to 146 s each on 16 vCPUs (AMD EPYC).", "RPBE single point on a slab in our DFT code, with a search for lower electronic states, 2 runs (100 to 125 atoms): 54 to 138 s each on 16 vCPUs (AMD EPYC).", "searches for saddles and their ends with a learned potential, and not DFT (125 atoms): 8 s on one shared H100.", "a run of our DFT code that needed more memory (125 atoms): 1,259 s on 16 vCPUs (AMD EPYC).", "rev-vdW-DF2 single point on a slab in our DFT code, with a search for lower electronic states (125 atoms): 572 s on 32 vCPUs (AMD EPYC).", "rev-vdW-DF2 force constants of an adsorbate by finite differences in our DFT code, 5 runs (125 atoms): 1,331 to 1,713 s each on 16 vCPUs (AMD EPYC)."]}